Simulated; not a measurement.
{"film": "amorphous InGaZnO₄ of low density (5.53 g/cm³)", "atoms_in_a_cell": {"In": 24, "Ga": 24, "Zn": 24, "O": 96}, "method": "Plane-wave PAW calculations in our DFT code, on periodic amorphous cells of about 72 metal atoms, which a learned potential quenched and r²SCAN relaxed. The other methods are single points there, and the nuclei are at rest. DD-PBE0 has 1/ε∞ of exact exchange, and HISS is a double range-separated hybrid. DD-RSH-CAM has Thomas and Fermi's range here, counting the d shells, which isn't fitted to ε(q) as the published method's is. In the gaps that share is 0.292 and that range 1.27 Å⁻¹, while for ε∞ DD-PBE0's share is 1.11 over r²SCAN's ε∞ of the cell. The structures are from the one k-point (¼, ¼, ¼), and the levels and masses from a 2×2×2 mesh that includes Γ. Permittivities are by perturbation theory, with the field on a shifted 2×2×2 mesh. The middle of the smooth cutoff is at 540 eV, or 510 in the hybrids and 570 in TASK, and the ageing's trials were at 330.", "film's_making": "The film is modelled by 8 cubic, periodic and stoichiometric cells of 168 atoms, with no surface and no hydrogen of their own. A learned potential cooled each from a melt, at 10 K/ps from 1,900 to 700 K, in a swollen box that it then released, which left it less dense, with wider voids. r²SCAN relaxed the cells to zero pressure, though a cube keeps a shear stress of about 1 GPa, and aged them: it put a vacancy (neutral, and +2) or a proton at each O, or a hydride beside each metal atom, relaxed, undid that and relaxed again, and kept any form that was over 0.04 eV lower with no O–O or metal–metal bond. A wider search can still find lower ones. A sputtered or ALD film isn't made so, and its structure may differ.", "definitions": "The gap is from the highest filled level to the lowest empty one. The former is a localised tail state, so it isn't a Tauc gap. An edge's zero is the electrostatic potential within 0.5 Å of the O nuclei, less the free atom's, as a mean. It depends on the PAW datasets, so only changes between films in one method mean anything. Those aren't band offsets, since the zero moves with O's neighbours, as a core level does. The mass is the mean of three at the conduction band's minimum, with no carriers. The ions' part is harmonic and at fixed strain, and one soft mode can raise it greatly, so a film's is its cells' median. A metal atom is bonded to each O within 2.65 Å for In, 2.4 for Ga and 2.5 for Zn. The number of atoms that a state is spread over is the inverse of the sum of their shares' squares. Bragg strength is the mean of the three largest |⟨exp(ik·r)⟩|², and crystal-like atoms are counted by Steinhardt's q₆, each for the more ordered of the cations and the anions. A cell that passed 0.35 or 25% was dropped.", "known_errors": "In one cell of InGaZnO₄, Γ alone gave gaps within 0.05 eV (1.1%) of this mesh's in r²SCAN, TASK, HSE06, PBE0, DD-RSH-CAM and G₀W₀, and finer meshes raised r²SCAN's ε∞ by 0.4%. G₀W₀'s gap there, at Γ, was 21% wider from HSE06 than from r²SCAN. Before any ageing, eight cells of InGaZnO₄ that were three times as large had mean gaps at Γ 11 ± 4% narrower in r²SCAN and 7 ± 2% in HSE06 than eight of this size (with standard errors). So the gap isn't converged in size, probably since a larger cell holds a deeper tail state. In r²SCAN those cells were 1.3 ± 0.8% denser, and their mean bonds 0.1 to 0.2% longer. For ten cells drawn at random across the films, r²SCAN in VASP (at 600 eV, with its own PAW datasets) gave gaps at Γ 1.2 to 2.7% narrower than our DFT code's, and pressures of 0.8 to 1.1 GPa, which our DFT code's stiffnesses turn into 0.8 to 1.2% more volume. With harder datasets, at 750 eV and Γ alone, one of them had −0.6 GPa.", "lab_check": "Against measured films, r²SCAN's densities of InGaZnO₄, In₂O₃ and Ga₂O₃ were 2.3% off and the peaks of six bond lengths 0.9% (root mean squares), within our bars of 5 and 2%. Ten measured gaps, of eight compositions from In:Ga:Zn 1:0:1 to Ga₂O₃, were compared with the nearest of ours. On average HSE06's were 21% too narrow, which misses our bar of 15%, r²SCAN's 56%, TASK's 25% and those of G₀W₀ on r²SCAN 6%, while HISS's were 8% too wide, DD-PBE0's 9% and DD-RSH-CAM's 34%. A measured gap is an extrapolated onset, which leaves out the tail states that set these. HSE06's changes with composition were off by 18% of the measured changes (0.14 eV), within our bar of 50%. With no bar set, for InGaZnO₄ and Ga₂O₃ the root of DD-PBE0's ε∞ was 3 to 5% under the refractive index at 620 to 980 nm, and that ε∞ with the ions' part was 1 and 10% over the static permittivity. The masses and edges weren't checked.", "cell": 7, "structure_in_r²SCAN": {"cube's_side_Å": 13.1425, "positions_Å": ["In 5.316 11.788 3.888", "In 8.234 4.995 8.418", "In 11.873 11.381 4.263", "In 12.131 0.481 6.639", "In 2.946 12.312 9.922", "In 3.721 9.815 6.572", "In 1.637 0.457 12.551", "In 2.803 8.666 9.485", "In 10.484 1.965 4.141", "In 0.149 10.972 10.709", "In 11.478 8.552 6.007", "In 5.679 7.244 7.257", "In 10.017 7.732 3.322", "In 9.446 4.147 1.793", "In 9.666 1.388 9.065", "In 11.758 9.801 1.130", "In 5.742 9.924 9.697", "In 1.576 11.362 2.374", "In 6.951 1.574 3.539", "In 0.245 2.888 4.230", "In 2.681 6.078 12.014", "In 2.300 12.905 5.146", "In 11.022 2.836 12.347", "In 12.793 5.648 1.249", "Ga 11.312 5.453 9.750", "Ga 1.633 5.409 3.861", "Ga 3.929 3.355 3.762", "Ga 1.015 3.625 11.765", "Ga 4.181 6.536 4.759", "Ga 8.206 8.086 11.231", "Ga 8.780 4.712 11.556", "Ga 5.920 0.883 9.262", "Ga 5.980 3.590 10.683", "Ga 12.296 0.325 1.701", "Ga 10.258 8.109 8.648", "Ga 5.433 1.361 6.245", "Ga 2.285 2.499 6.404", "Ga 2.189 8.368 1.262", "Ga 6.611 12.092 0.882", "Ga 0.112 7.640 9.171", "Ga 7.229 6.780 2.217", "Ga 6.462 11.790 6.910", "Ga 8.361 9.627 0.972", "Ga 0.152 7.990 3.440", "Ga 0.095 1.218 10.015", "Ga 10.293 10.187 11.174", "Ga 4.479 6.153 1.927", "Ga 5.290 9.248 1.466", "Zn 10.844 11.210 7.999", "Zn 1.497 7.444 6.537", "Zn 8.390 6.632 5.556", "Zn 11.415 5.368 4.514", "Zn 13.000 7.940 12.011", "Zn 6.107 4.187 5.982", "Zn 8.331 0.010 11.335", "Zn 6.264 8.595 4.461", "Zn 9.139 12.919 5.858", "Zn 5.108 0.836 12.155", "Zn 11.040 13.024 12.003", "Zn 7.524 2.095 0.270", "Zn 0.946 10.899 7.362", "Zn 5.512 6.707 10.395", "Zn 3.566 11.153 12.861", "Zn 2.359 3.599 1.253", "Zn 1.264 4.814 8.735", "Zn 8.437 2.882 6.392", "Zn 8.125 9.746 6.926", "Zn 3.076 2.742 9.648", "Zn 11.628 3.318 7.564", "Zn 9.988 7.149 0.234", "Zn 5.350 4.385 0.059", "Zn 3.944 0.620 1.920", "O 9.577 3.180 7.958", "O 10.001 1.363 11.088", "O 3.649 7.181 10.590", "O 7.982 4.899 6.314", "O 12.864 13.047 11.309", "O 4.054 7.854 1.227", "O 1.646 7.812 12.772", "O 11.977 8.024 7.958", "O 5.458 6.982 3.396", "O 2.339 3.405 4.768", "O 0.836 8.947 10.269", "O 2.003 11.641 11.786", "O 11.293 4.247 0.774", "O 10.241 4.000 3.717", "O 6.973 8.373 1.196", "O 12.254 1.592 3.067", "O 3.626 1.318 5.997", "O 0.063 4.861 4.897", "O 1.479 7.016 2.530", "O 4.558 8.211 5.567", "O 9.043 6.226 1.771", "O 2.381 6.492 5.159", "O 1.476 6.702 8.390", "O 2.822 10.149 1.304", "O 11.413 10.694 9.728", "O 5.277 5.099 11.387", "O 5.609 9.909 3.155", "O 1.991 1.172 10.262", "O 10.463 4.374 10.918", "O 6.480 8.391 10.854", "O 5.881 2.666 12.379", "O 11.286 1.061 0.386", "O 7.312 8.130 6.282", "O 8.115 2.416 2.102", "O 3.341 12.468 3.350", "O 9.942 8.965 1.684", "O 5.404 10.741 0.312", "O 5.585 0.084 7.647", "O 5.587 2.993 4.440", "O 12.338 11.438 6.627", "O 12.200 1.479 8.527", "O 8.058 11.277 1.528", "O 12.753 2.708 11.075", "O 10.109 13.054 7.625", "O 11.962 9.979 12.212", "O 8.819 3.506 12.942", "O 2.199 4.340 10.520", "O 5.302 10.903 5.802", "O 0.387 9.401 2.209", "O 12.213 6.877 10.484", "O 4.651 8.756 8.270", "O 11.688 2.477 5.833", "O 0.930 1.276 5.777", "O 9.855 6.288 8.807", "O 1.932 9.148 7.529", "O 0.241 8.264 5.238", "O 7.010 10.707 8.345", "O 10.842 13.072 4.889", "O 3.837 10.404 10.241", "O 2.631 11.573 6.619", "O 0.916 13.037 1.297", "O 7.719 4.001 10.219", "O 6.591 6.243 8.804", "O 0.815 5.184 12.697", "O 4.854 13.061 10.437", "O 6.162 0.259 4.956", "O 5.908 0.032 2.266", "O 1.821 2.472 12.932", "O 3.557 5.102 0.569", "O 0.763 11.784 4.196", "O 10.340 6.854 5.311", "O 0.948 4.262 2.469", "O 9.971 9.428 7.311", "O 11.052 9.490 4.213", "O 6.554 2.596 7.003", "O 12.444 4.665 8.564", "O 9.056 9.187 12.450", "O 1.131 11.837 9.049", "O 11.869 7.429 0.370", "O 11.750 11.713 2.134", "O 7.974 7.525 3.797", "O 7.683 0.789 9.684", "O 9.610 11.798 11.712", "O 3.708 0.063 0.090", "O 8.616 1.573 4.993", "O 5.030 2.532 9.543", "O 8.007 11.456 5.970", "O 3.621 5.171 3.340", "O 2.183 3.282 7.980", "O 8.716 6.487 11.972", "O 11.921 6.753 3.023", "O 7.000 0.261 12.755", "O 3.660 2.464 2.221", "O 6.177 5.442 1.440", "O 4.961 5.615 6.160", "O 9.411 8.864 10.043"], "greatest_shear_stress_from_being_held_cubic_GPa": 1.5}, "network_in_r²SCAN": {"percent_of_atoms_by_their_number_of_bonds": {"In": {"4": 4, "5": 62, "6": 33}, "Ga": {"4": 75, "5": 21, "6": 4}, "Zn": {"4": 88, "5": 12}, "O": {"2": 1, "3": 55, "4": 44}}, "bonds'_quartiles_Å": {"In–O": [2.09, 2.138, 2.212], "Ga–O": [1.832, 1.864, 1.902], "Zn–O": [1.941, 1.978, 2.025]}, "percent_of_linked_polyhedra_that_share": {"a corner": 80, "an edge": 20, "a face": 0}, "radius_of_a_cell's_widest_void_to_the_nuclei_Å": 2.7, "Bragg_strength": 0.19, "percent_of_crystal-like_atoms": 1, "mean_Bader_charges_e": {"In": 1.93, "Ga": 1.94, "Zn": 1.32, "O": -1.3}}, "edge_states_in_HSE06": {"highest_filled": {"atoms_that_it_is_spread_over": 15, "percent_on": {"In": 2, "Ga": 1, "Zn": 11, "O": 86}}, "lowest_empty": {"atoms_that_it_is_spread_over": 142, "percent_on": {"In": 24, "Ga": 11, "Zn": 14, "O": 51}}}, "warnings_on_these_values": ["permittivities: soft_polar_mode"], "values": {"gap, in eV": {"r²SCAN": 1.52, "TASK": 2.54, "HSE06": 2.67, "HISS": 3.57, "DD-PBE0": 3.78, "DD-RSH-CAM": 4.57, "G₀W₀ on r²SCAN": 3.17}, "valence edge against a reference at the O atoms, in eV": {"r²SCAN": -10.28, "TASK": -10.79, "HSE06": -11.13, "HISS": -12.16, "DD-PBE0": -11.85, "DD-RSH-CAM": -12.68}, "conduction edge against a reference at the O atoms, in eV": {"r²SCAN": -8.76, "TASK": -8.25, "HSE06": -8.46, "HISS": -8.58, "DD-PBE0": -8.07, "DD-RSH-CAM": -8.11}, "electron's effective mass, in m₀": {"r²SCAN": 0.254, "TASK": 0.315, "HSE06": 0.281}, "optical permittivity ε∞": {"r²SCAN": 3.85, "DD-PBE0": 3.42}, "ions' part of the static permittivity": {"r²SCAN": 8.2}, "density, in g/cm³": {"r²SCAN": 5.51}, "mean In–O bond, in Å": {"r²SCAN": 2.169}, "mean Ga–O bond, in Å": {"r²SCAN": 1.884}, "mean Zn–O bond, in Å": {"r²SCAN": 2.0}, "mean number of bonds of In": {"r²SCAN": 5.29}, "mean number of bonds of Ga": {"r²SCAN": 4.29}, "mean number of bonds of Zn": {"r²SCAN": 4.12}, "mean number of bonds of O": {"r²SCAN": 3.43}}, "ageing_in_r²SCAN": {"trials": 370, "of_which_lowered_the_cell": 2, "lower_forms_taken": 2, "each_cell's_fall_in_energy_eV": [0.31], "like_trials_afterwards_at_random_sites": 24, "falls_of_over_0.04_eV_in_those": []}, "note_on_the_runs": "A run of the ageing, or of its test, holds dozens to hundreds of relaxations, of which only the longest gives the steps and atoms below. A figure in a warning there is one run's.", "run_times": ["anneals by molecular dynamics, and relaxations with a learned potential, and not DFT, 7 runs (168 atoms): 155 to 1,146 s each on one shared H100.", "r²SCAN relaxation of the atoms and the volume, in our DFT code, 2 runs (168 atoms): 8 to 12 s each on one H200.", "r²SCAN relaxations that age the cell, in our DFT code, 2 runs (167 atoms): 153 to 1,216 s each on one H200.", "permittivities by perturbation theory, in r²SCAN and then DD-PBE0, in our DFT code (168 atoms): 184 s on one H200.", "single points in r²SCAN, TASK, HSE06, HISS, DD-PBE0, DD-RSH-CAM, with the search for lower states, in our DFT code (168 atoms): 224 s on one H200.", "G₀W₀ on r²SCAN, in our DFT code (168 atoms): 41 s on one H200.", "effective masses by perturbation theory, in r²SCAN, TASK and HSE06, in our DFT code (168 atoms): 24 s on one H200.", "r²SCAN relaxations that test the cell's ageing, in our DFT code (167 atoms): 94 s on one H200."]}